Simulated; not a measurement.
{"formula": "Y2GaSb", "space_group": "Cmcm", "property": "relaxed structure and formation energy", "method": {"name": "r²SCAN+rVV10", "program": "dft"}, "notes": ["A learned potential took the relaxation's first steps, and DFT finished it. No distortion of lower symmetry was looked for, except any that an order of spins or orbitals brings, so the crystal may be unstable against one.", "The values with spin–orbit coupling rest on a further run, with no atom moved. All the others leave it out.", "The hull is built from a list of measured and predicted phases of these elements, in the same method. Most of those were relaxed by a learned potential and then loosely by DFT, which in a few left the potential's cell as it was.", "In our tests the cohesive energies of 22 transition metals missed by 0.4 eV per atom on average, and a compound carries its elements' errors in proportion.", "The states at the Fermi level are averaged over about 0.1 eV.", "A label such as Y1 counts that element's sites, in the structure's order.", "Our list of phases has no other structure of this formula, so none was compared."], "structure": {"cell": {"a": 4.385, "b": 23.253, "c": 4.215}, "sites": [["Y", "4c", 0, 0.0599, 0.25], ["Y", "4c", 0, 0.3216, 0.25], ["Ga", "4c", 0, 0.4644, 0.25], ["Sb", "4c", 0, 0.1885, 0.25]], "relaxed_in": "r²SCAN+rVV10", "before_relaxation": {"source": "a calculated one from the Alexandria database", "space_group": "Cmcm", "cell": {"a": 4.402, "b": 23.379, "c": 4.241}, "sites": [["Y", "4c", 0, 0.0606, 0.25], ["Y", "4c", 0, 0.3222, 0.25], ["Ga", "4c", 0, 0.4639, 0.25], ["Sb", "4c", 0, 0.1893, 0.25]]}}, "values": {"formation_energy_eV_per_atom": -1.044, "energy_above_hull_meV_per_atom": 45, "cohesive_energy_eV_per_atom": 4.67, "band_gap_eV": 0.0, "states_at_fermi_level_per_eV_per_atom": 0.3, "unenhanced_sommerfeld_coefficient_mJ_per_K2_per_mol_of_atoms": 0.72, "density_g_per_cm3": 5.71, "volume_Å3_per_atom": 26.86, "magnetic_order": "none", "formation_energy_with_spin_orbit_eV_per_atom": -1.046, "band_gap_with_spin_orbit_eV": 0.0, "states_at_fermi_level_with_spin_orbit_per_eV_per_atom": 0.31, "dimensions_of_bonding": 3, "is_polar": false, "nearest_neighbours_Å": {"Ga–Ga": 2.68, "Y–Sb": 2.99}, "neighbours": {"Y1": "1 Sb at 2.99 Å, 6 Ga (4 at 3.09 and 2 at 3.12 Å) and 2 Y at 3.49 Å", "Y2": "5 Sb (4 at 3.05 and 1 at 3.10 Å) and 1 Ga at 3.32 Å", "Ga": "2 Ga at 2.68 Å (104° apart) and 7 Y (4 at 3.09, 2 at 3.12 and 1 at 3.32 Å)", "Sb": "6 Y (1 at 2.99, 4 at 3.05 and 1 at 3.10 Å) [octahedron, angles 86 to 94°]"}, "lowest_mixture_of_other_formulas": [{"formula": "YGa", "space_group": "Cmcm", "share_of_atoms": 0.5, "formation_energy_eV_per_atom": -0.773, "structure_is_from": "the Materials Project"}, {"formula": "YSb", "space_group": "Fm-3m", "share_of_atoms": 0.5, "formation_energy_eV_per_atom": -1.405, "structure_is_from": "the Materials Project"}], "energy_above_that_mixture_meV_per_atom": 45}, "notes_on_the_results": {"notes": ["The formation energy is relative to hcp Y (ferromagnetic in r²SCAN+rVV10, unlike the real metal; the moments lower that metal by about 40 meV per Y atom), α-Ga and rhombohedral Sb.", "No lower state came from starting with parallel or opposed spins."], "on_the_method": {"known_error": "On compounds with a large volume per atom in our tests, it missed measured formation enthalpies by 0.06 eV per atom and volumes by 1.7% on average. Its competing phases and elements may have used any of our builds. Put on one zero, their energies agreed within 0.13 meV per atom in nine of ten, but about one magnetic run in fifty ended in another state."}}, "run_times": {"relaxation_and_ground_state": ["The learned potential PET-MAD, first guess at the structure, which DFT may not use (8 atoms): 16 s on 4 vCPUs (AMD EPYC).", "r²SCAN+rVV10 single point, 8 runs (8 atoms): from 7 s (200 k-points, light settings) to 22 s (144 k-points, spin-polarised, light settings) on 4 vCPUs (AMD EPYC), summing to 1.9 min.", "r²SCAN+rVV10 single point, 5 runs: from 9 s (8 atoms, 480 k-points) to 22 s (16 atoms, 135 k-points, spin-polarised, light settings) on 16 vCPUs (AMD EPYC), summing to 76 s.", "r²SCAN+rVV10 relaxation (8 atoms, 243 k-points, 5 steps): 10 s on 16 vCPUs (AMD EPYC).", "r²SCAN+rVV10 single point with band energies (8 atoms, 200 k-points, bands at 214 k-points): 10 s on 16 vCPUs (AMD EPYC).", "r²SCAN+rVV10 single point with density of states (8 atoms, 100 k-points, 800-point k-mesh for the density of states): 9 s on 16 vCPUs (AMD EPYC).", "r²SCAN+rVV10+SOC single point with density of states (8 atoms, 100 k-points, 800-point k-mesh for the density of states): 25 s on 16 vCPUs (AMD EPYC).", "Together these used 43 vCPU-minutes."]}}